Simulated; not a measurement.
{"property": "capture of carriers at a defect's level", "host": "monoclinic ZrO₂", "formula": "ZrO2", "space_group": "P2_1/c", "defect": "S on a site of O", "symbol": "S_O", "level": "(0/-1)", "lies_on": "site 2 of O's 2 kinds (3 Zr at a mean 2.09 Å in the crystal)", "series": ["Capture at the levels of S_O in monoclinic ZrO₂", "Capture at the (0/-1) level of S_O in monoclinic ZrO₂, alone and with a neighbouring defect", "Capture at the (0/-1) level of defects on a site of O in monoclinic ZrO₂", "Capture at the (0/-1) level of S on an anion's site, in several hosts"], "method": "Every value is calculated by DFT, and not measured, in our plane-wave PAW DFT code. Each is under its method's name: the screened hybrid HSE06; DD-r²SCAN, which is r²SCAN with a share of 1/ε∞ = 0.206 of unscreened exact exchange; the middle-range hybrid HISS; or plain r²SCAN, whose gap is too narrow. The cell has 144 sites, on r²SCAN's lattice, with one mean-value k-point and smooth cutoffs centred on 510 eV (HSE06 and HISS) and 540 eV (DD-r²SCAN and r²SCAN). Each charge's start came from a search of many sites, shapes and spins in r²SCAN and HSE06. HSE06 relaxed those starts. To find two states that a downhill path joins, one charge's structure is then given the other charge and relaxed. Each method relaxed both states at those spins, and followed each along the line through the minima, with closed shells kept unpolarised. Lower electronic states were searched for at both minima's structures, and not at the other points. The points take a looser SCF tolerance than the default, which moved a test's energy by under 0.2 meV. Where the carrier leaves its orbital on the defect, the difference of the two curves is extended as a straight line. Levels have Kumagai and Oba's correction (Phys. Rev. B 89, 195205), and count from that method's own band edges. The ions beyond the cell are added, as a second vibration that a point charge displaces, to the relaxation energies, Huang–Rhys factors, light, barriers and cross-sections. Cross-sections follow Alkauskas, Yan and Van de Walle (Phys. Rev. B 90, 075202), on each method's anharmonic curves. All take HSE06's electron–phonon coupling with the bands within 26 meV of the edge, uncorrected for the cell's charge, and a point charge's Sommerfeld factor at HSE06's harmonic mean mass. That analysis is by our own code. There is no spin–orbit coupling, dispersion term, vibrational entropy or narrowing of the gap by vibrations.", "lab_check": {"result": "This kind missed most of the marks that were set before it was compared with measurements. Only its levels passed. The figures are HSE06's, mostly for Si, Ge and GaN, and no gate oxide or silicon nitride was checked.", "levels": "Passed in HSE06 and DD-r²SCAN, and missed in the other two. 55 of 57 were found, and missed by 0.13 eV on average (10% of the gap), and by up to 0.67. DD-r²SCAN's missed by 0.13, HISS's by 0.18 and r²SCAN's by 0.28. Differences within a host missed by 0.14 eV, which is 90% of their mean size, though those over 0.2 eV had the right sign in 93% of pairs. The only three in oxides (Ga₂O₃ and ZnO) were all about 0.4 eV too shallow (34 to 71% of their depth). HSE06's gaps of GaN and AlN are 8% too narrow, and the other hybrids' 5 to 16% too wide. Oxides' gaps may be further off.", "relaxation_energies": "Missed. 20 were too large by 0.17 eV on average (53% of the measured mean), as an offset and not a factor, and the other hybrids' were larger still. In GaN about 0.07 eV of that comes from how the measured ones are defined. Changes within a host were good to 28%, and those over 0.1 eV had the right sign in 96% of pairs. Ten phonon energies were 37% too low, largely as they leave out the ions beyond the cell.", "light": "Missed. All 16 energies were too low, by 0.45 eV on average (17%; DD-r²SCAN's missed by 12% and HISS's by 11%) and by up to 1.3 in ZnO, though changes over 0.2 eV within a host all had the right sign. Ten widths in GaN were within 11% on average, but their order was unreliable.", "cross_sections": "Missed badly. 30 of 44 got a value. The 16 that release under three times their relaxation energy were off by a median factor of 10, and by up to 10⁵. The other 14 were off by a median factor of about 6,000, and by up to 10¹⁰ or more, nearly all too low, as were all 7 at attractive centres.", "barriers": "Missed. The cross-sections' own had a value for only 11, which missed by 0.02 eV on average, or as much as their size. Of the 16 classical barriers on the curves, 8 were under 0.1 eV, and the rest were 0.12 to 2.3 eV. So a high barrier or a small cross-section here doesn't show that the real capture is slow."}, "known_error": "A random sample, of 69 levels of 25 defects, was repeated in HSE06 in a cell about twice as large, at one k-point. In gaps over 2 eV the levels moved by 0.3% of the gap on average, the relaxation energies by 1.5% of their mean and the barriers by 5% of theirs. In narrower gaps those were 1.3%, 7% and 27%, the last mostly in a few cases. Cross-sections typically moved under twofold, but at worst by over 10⁵ (in Ge). By the later, fuller set of those repeats, about one in nine distances between the minima, and one in seven Huang–Rhys factors, moved by 10% or more. Searching 26 crossings in all coordinates changed their barriers by about 20% of their mean, and lowered 5 by over 0.1 eV. In a small cell, VASP's HSE06 repeated 172 sums of the two relaxation energies to 0.3% of their mean in the wider gaps, and to 0.5% in the narrower. In one more it ended in another electronic state, and was 55% higher. A barrier that rests on an extended curve is rough. Searching 47 defects again, with three times the random moves, found a state that was over 0.1 eV lower at 5 of their 154 stable charges (3%), all in oxides.", "definitions": "Q is the mass-weighted distance along the straight line from the higher charge's minimum (x = 0) to the lower's (x = 1). A charge's relaxation energy is its energy at the other's structure above its own minimum. Its phonon energy is from the cell's curvature along Q about that minimum, and its Huang–Rhys factor counts the phonons in its relaxation. A barrier on the curves is the least classical energy at which the two states meet, with the carrier at its band's edge. Tunnelling or a crossing off the line can make a real activation energy far lower, and a repulsive centre's field adds to it. Marcus's is (released − λ)²/4λ, for the mean relaxation energy λ, where the two are within twofold. A capture is inverted if it releases more than the final charge's relaxation energy. Light's energies are vertical ones, between the level and that band's edge. They're given where they lie in the gap and both charges keep the carrier on the defect, and don't show that it glows. A width is at half height, for a Gaussian. It takes one vibration along the line for all those in the cell, and so is narrower than they would give wherever soft and stiff ones both take part. A cross-section is for direct capture by many phonons alone, into one final structure, and is the coefficient over √(3kT/m), with the density-of-states mass. It leaves out capture through excited or hydrogen-like states, other vibrations, Auger capture and light, so a real one can be far larger. The carrier is taken to be in its band, though many oxides trap holes by themselves. A host's atom between the sites, with an empty site beside it, has sometimes just swung aside by about 1 Å, with its bonds whole. A small v is a vacancy.", "notes_with_values_in_HSE06_unless_they_name_another_method": ["In this host HSE06 traps a hole with no defect, about 0.18 eV from its band's edge. So a defect binds one only by as much as its level is deeper than that."], "band_gap_eV": {"HSE06": 5.29, "DD-r²SCAN": 6.01, "HISS": 6.14, "r²SCAN": 4.15}, "level_above_valence_band_eV": {"HSE06": 5.11, "DD-r²SCAN": 5.54, "HISS": 5.84}, "distance_between_the_minima_u½Å": {"HSE06": 1.68, "DD-r²SCAN": 1.78, "HISS": 1.75}, "longest_move_of_an_atom_Å": {"HSE06": 0.17, "DD-r²SCAN": 0.18, "HISS": 0.18}, "part_of_each_relaxation_energy_from_ions_beyond_the_cell_eV": 0.27, "states": [{"charge": 0, "net_spin_μB": 0, "structure_in_HSE06": "One S lies 0.71 Å from a 3-fold site of O, with 4 Zr at 2.39 to 3.06 Å and 8 O at 2.70 to 3.04 Å. Only an atom's twelve nearest neighbours are counted, and others may be as near as the last.", "relaxation_energy_eV": {"HSE06": 0.8, "DD-r²SCAN": 0.88, "HISS": 0.92}, "phonon_energy_meV": {"HSE06": 39, "DD-r²SCAN": 40, "HISS": 42}, "Huang_Rhys_factor": {"HSE06": 17.0, "DD-r²SCAN": 18.0, "HISS": 18.0}}, {"charge": -1, "net_spin_μB": 1, "structure_in_HSE06": "One S lies 0.69 Å from a 3-fold site of O, with 4 Zr at 2.39 to 3.07 Å and 8 O at 2.69 to 3.07 Å. Only an atom's twelve nearest neighbours are counted, and others may be as near as the last.", "relaxation_is_a_rough_one_from_an_extended_curve_in": "HSE06, DD-r²SCAN and HISS", "relaxation_energy_eV": {"HSE06": 0.63, "DD-r²SCAN": 0.7, "HISS": 0.68}, "phonon_energy_meV": {"HSE06": 34, "DD-r²SCAN": 35, "HISS": 38}, "Huang_Rhys_factor": {"HSE06": 14.0, "DD-r²SCAN": 15.0, "HISS": 14.0}}], "electron_capture": {"reaction": "S_O(0) + e⁻ → S_O(-1)", "centre": "neutral", "energy_released_eV": {"HSE06": 0.18, "DD-r²SCAN": 0.47, "HISS": 0.3}, "barrier_rests_on_an_extended_curve_in": "HSE06, DD-r²SCAN and HISS", "barrier_on_the_curves_eV": {"HSE06": 0.08, "DD-r²SCAN": 0.02, "HISS": 0.07}, "Marcus's_barrier_eV": {"HSE06": 0.1, "DD-r²SCAN": 0.03, "HISS": 0.08}, "absorbed_light_that_frees_the_carrier_eV": {"HSE06": 0.99, "DD-r²SCAN": 1.35, "HISS": 1.21}, "doubts_on_the_cross_section": "A value over 1.4e-14 cm² passes what s-wave scattering allows at 300 K, so it only shows that the capture is very fast.", "direct_multiphonon_cross_section_at_300_K_cm²": {"HSE06": 7.3e-15, "DD-r²SCAN": 8.4e-14, "HISS": 1.8e-14}, "its_range_among_the_hybrids_in_decades": 1.1, "in_HSE06": {"coupling_eV_per_u½Å": 0.11, "coupling_taken_at": "S_O(-1)", "Sommerfeld_factor_at_300_K": 1.0, "coefficient_at_300_K_cm³_per_s": 4.9e-08, "cross_section_cm²": {"150 K": 5.4e-15, "450 K": 9.5e-15}, "its_activation_energy_near_300_K_eV": 0.02}}, "hole_capture": {"reaction": "S_O(-1) + h⁺ → S_O(0)", "centre": "attractive", "energy_released_eV": {"HSE06": 5.11, "DD-r²SCAN": 5.54, "HISS": 5.84}, "barrier_on_the_curves_eV": {"HSE06": "over 2.5", "DD-r²SCAN": "over 2.5", "HISS": "over 2.5"}, "Marcus's_barrier_eV": {"HSE06": "over 2.5", "DD-r²SCAN": "over 2.5", "HISS": "over 2.5"}, "emitted_light_eV": {"HSE06": 4.3, "DD-r²SCAN": 4.66, "HISS": 4.93}, "its_width_at_0_K_eV": {"HSE06": 0.52, "DD-r²SCAN": 0.53, "HISS": 0.54}, "doubts_on_the_cross_section": "In HSE06 the capture releases over three times its relaxation energy, where one vibration gives far too little, and other routes usually take over. An attractive centre often captures much faster through its hydrogen-like states.", "direct_multiphonon_cross_section_at_300_K_cm²": {"HSE06": "under 1e-24", "DD-r²SCAN": "under 1e-24", "HISS": "under 1e-24"}, "in_HSE06": {"coupling_eV_per_u½Å": 0.01, "coupling_taken_at": "S_O(-1)", "Sommerfeld_factor_at_300_K": 13.0}}, "agreement_between_methods": {"the_level_lies": {"in the gap's upper half": "HSE06, DD-r²SCAN and HISS"}, "the_lower_barrier_on_the_curves_is": {"the electron's": "HSE06, DD-r²SCAN and HISS"}, "the_electron's_capture_is": {"not inverted": "HSE06, DD-r²SCAN and HISS"}, "the_hole's_capture_is": {"inverted": "HSE06, DD-r²SCAN and HISS"}, "range_of_λ_among_the_hybrids_as_percent_of_its_mean": 10}, "atoms_in_HSE06": {"orbital_that_takes_the_carrier": "By Löwdin's projections at x = 0.5 and one k-point, which can make like atoms differ, it has 35% on Zr2 (mostly d), 15% on Zr6 (mostly d), 5% on Zr5 (mostly d) and 5% on Zr4 (mostly d), and 11% on the half of the atoms that is furthest from the defect.", "bonds_and_near_distances_that_change_most_Å_from_0_to_-1": ["Zr2–Zr6 3.31 → 3.17", "O6–Zr5 2.292 → 2.158", "Zr2–O4 2.152 → 2.243", "Zr2–O5 2.222 → 2.291", "Zr2–O6 2.085 → 2.154", "O1–Zr4 2.082 → 2.028", "Zr6–O7 2.018 → 2.070"], "columns": "atom | place at x = 0, in Å from the defect's middle | move to x = 1, in Å | moments at x = 0 and 1, in μB | Bader charges likewise", "nearest_atoms": ["S1 | 0.00 0.00 0.00 | -0.04 0.00 0.00 | 0.00 0.02 | -1.14 -1.15", "Zr1 | 1.08 2.12 -0.27 | -0.01 -0.02 0.01 | 0.00 0.01 | 2.63 2.62", "Zr2 | -2.24 -0.83 0.23 | -0.02 -0.07 0.03 | 0.00 0.38 | 2.63 2.37", "Zr3 | 0.49 -0.34 2.49 | -0.02 0.00 -0.01 | 0.00 0.01 | 2.66 2.65", "O1 | -1.00 -2.47 -0.39 | 0.06 -0.02 -0.05 | 0.00 0.02 | -1.33 -1.33", "O2 | 2.06 0.89 1.50 | -0.01 -0.01 0.00 | 0.00 0.00 | -1.39 -1.39", "O3 | 0.33 1.49 -2.31 | 0.00 0.00 0.00 | 0.00 0.00 | -1.33 -1.33", "O4 | -2.72 0.73 -1.16 | -0.02 0.01 -0.02 | 0.00 0.01 | -1.38 -1.39", "Zr4 | 0.87 -3.35 -0.15 | 0.00 0.00 -0.02 | 0.00 0.03 | 2.73 2.71", "O5 | -3.11 0.79 1.47 | -0.02 0.04 0.01 | 0.00 0.01 | -1.39 -1.39", "O6 | -3.67 -1.93 1.28 | -0.14 0.02 0.10 | 0.00 0.04 | -1.38 -1.41", "Zr5 | -4.71 -0.28 2.50 | 0.02 0.00 0.00 | 0.00 0.04 | 2.73 2.71", "Zr6 | -4.29 -3.40 -0.17 | 0.06 0.05 0.01 | 0.00 0.19 | 2.72 2.61", "O7 | -5.45 -4.87 0.58 | 0.02 0.00 0.00 | 0.00 0.00 | -1.33 -1.34"]}, "curves_in_HSE06": {"columns": "x | Q in u½Å | the cell's energy in eV above its own minimum, of S_O(0) | of S_O(-1). Brackets mark a point that the curve leaves out, as one charge's electrons are changing their state there or before it, and a dash one that wasn't obtained.", "points": ["-2.22 | -3.75 | 2.603 | (2.730)", "-1.63 | -2.75 | 1.400 | (1.557)", "-1.07 | -1.80 | 0.599 | (0.779)", "-0.51 | -0.86 | 0.139 | (0.334)", "0.00 | 0.00 | 0.000 | (0.182)", "0.25 | 0.42 | 0.033 | (0.150)", "0.50 | 0.84 | 0.133 | 0.084", "0.75 | 1.26 | 0.299 | 0.024", "1.00 | 1.68 | 0.533 | 0.000", "1.63 | 2.74 | 1.414 | 0.175", "2.14 | 3.61 | 2.456 | 0.618", "2.68 | 4.52 | 3.865 | 1.411", "3.25 | 5.47 | 5.652 | 2.608"]}, "host_crystal": {"primitive_cell_Å": ["5.1534 0.0000 -0.0098", "0.0000 5.2249 0.0000", "-0.8617 0.0000 5.2606"], "supercell_matrix": [[-1, -2, -1], [1, -2, 1], [-2, 1, 1]], "nearest_image_Å": 12.5, "means_over_directions_in_r²SCAN": {"optical_permittivity": 4.86, "static_permittivity": 20.1, "mean_longitudinal_optical_phonon_meV": 87}, "masses_of_one_band_and_valley_in_HSE06": {"electron": {"density_of_states": 3.1, "harmonic_mean": 1.4}, "hole": {"density_of_states": 3.3, "harmonic_mean": 2.6}}}, "notes_on_the_results": {"notes_with_values_in_HSE06_unless_they_name_another_method": ["In r²SCAN a carrier spread over the cell on relaxing, so there are no values."]}, "run_times": ["HSE06 relaxation and search for lower electronic states in our DFT code, 3 runs (144 atoms): 22 to 32 s each on one H200.", "HSE06 in our DFT code: both charges' relaxations, the points of both curves, and the searches for lower electronic states (144 atoms): 159 s on one H200.", "HSE06 relaxation of the perfect supercell, and band edges in the primitive cell, in our DFT code (144 atoms): 16 s on one H200.", "HSE06 electron–phonon couplings with the band edges in our DFT code (144 atoms): 83 s on one H200.", "DD-r²SCAN in our DFT code: both charges' relaxations, the points of both curves, and the searches for lower electronic states (144 atoms): 206 s on one H200.", "DD-r²SCAN relaxation of the perfect supercell, and band edges in the primitive cell, in our DFT code (144 atoms): 24 s on one H200.", "HISS in our DFT code: both charges' relaxations, the points of both curves, and the searches for lower electronic states (144 atoms): 210 s on one H200.", "HISS relaxation of the perfect supercell, and band edges in the primitive cell, in our DFT code (144 atoms): 33 s on one H200.", "r²SCAN in our DFT code: both charges' relaxations, the points of both curves, and the searches for lower electronic states (144 atoms): 464 s on 32 vCPUs (AMD EPYC).", "r²SCAN relaxation of the perfect supercell, and band edges in the primitive cell, in our DFT code (144 atoms): 12 s on 32 vCPUs (AMD EPYC)."]}